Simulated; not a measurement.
{"formula": "KEuGeS4", "space_group": "P2_1", "property": "the optical frequencies, with the atoms that move in each", "method": {"name": "lattice dynamics at Γ, starting from the crystal as relaxed in r²SCAN+D4", "program": "our DFT code", "run_in": "r²SCAN+D4", "as_run": ["Our DFT code calculated the vibrations at Γ from displacements in r²SCAN+D4, for the relaxed crystal, in its magnetic order."], "in_general": "The harmonic frequencies at the zone centre of the primitive cell are calculated in the ground state's own method and magnetic order, for a metal or an insulator. They leave out the longitudinal shift, anharmonicity and the rest of the zone, so they can't show that a crystal is stable. Against 15 or more crystals' measurements, r²SCAN's and HSE06's highest frequency was typically 2 or 3% off, more if soft. Our DFT code gives the force constants, or VASP the forces on displaced atoms, from which our own scripts take them. The scripts impose the crystal's symmetry and the acoustic sum rule, and find the modes.", "caveats": ["The ground state's runs didn't search the filling of the open d or f shell, so a state of lower energy, perhaps with a gap, may have been missed."]}, "notes": ["Our DFT code calculated the vibrations at Γ from displacements in r²SCAN+D4, for the relaxed crystal, in its magnetic order."], "structure": {"cell": {"a": 6.635, "b": 6.699, "c": 8.552, "beta": 107.54}, "sites": [["K", "2a", 0.2354, 0, 0.4361], ["Eu", "2a", 0.2662, 0.9738, 0.9429], ["Ge", "2a", 0.2797, 0.5194, 0.182], ["S", "2a", 0.0734, 0.5752, 0.9292], ["S", "2a", 0.0826, 0.5254, 0.3455], ["S", "2a", 0.4755, 0.2557, 0.7713], ["S", "2a", 0.4758, 0.2473, 0.2099]], "relaxed_in": "r²SCAN+D4", "starting_structure": "a measured one from the Crystallography Open Database"}, "values": {"lowest_optical_vibration_at_Γ_in_cm⁻¹": 68, "highest_vibration_at_Γ_without_the_longitudinal_shift_in_cm⁻¹": 407}, "notes_on_the_results": {"notes": ["Optical vibrations at Γ in cm⁻¹, each with the element that has the largest share of its kinetic energy: 68 (43% Eu), 68 (73% K), 72 (71% K), 75 (63% Eu), 75 (29% Eu), 79 (47% K), 80 (35% K), 94 (45% S), 102 (44% K), 103 (41% K), 113 (36% Eu), 116 (53% S), 118 (75% S), 122 (54% K), 129 (63% K), 130 (37% S), 135 (37% Eu), 140 (96% S), 144 (58% S), 163 (86% S), 172 (94% S), 180 (85% S), 189 (90% S), 193 (90% S), 200 (89% S), 221 (92% S), 223 (84% S), 227 (87% S), 228 (82% S), 235 (90% S), 242 (93% S), 371 (91% S), 372 (72% S), 375 (77% S), 375 (96% S), 389 (69% S), 391 (68% S), 406 (68% S), 407 (68% S).", "Each element's frequency in cm⁻¹, if one of its atoms moved in every primitive cell, all in step, with the other atoms held, as a root mean square over sites and directions: K 98, Eu 106, Ge 244 and S 245. The root mean square of all the frequencies at Γ, with the three acoustic ones as zero, is 214 cm⁻¹."]}, "run_times": {"this_calculation": ["Our DFT code, r²SCAN+D4 finite-difference Γ-point phonons with their ground state (14 atoms, 240 k-points, spin-polarised): 59 min on 16 vCPUs (AMD EPYC)."]}}